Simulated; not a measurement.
{"formula": "TlCrO3", "space_group": "Pnma", "property": "magnetic ordering temperature, exchange couplings and magnons", "method": {"name": "r²SCAN+U (U = 1 eV on Cr) fit to collinear orders' energies, with a classical Monte Carlo", "program": "The DFT code and UppASD 6.0.2", "known_error": "On oxides and fluorides with a U it was mostly too low, and came within a quarter of the measured ordering temperature for 7 of 9 in our first test but only 1 of 11 in a second, where it gave 0.1 to 2 times the measured one, and it was far too high for a ferromagnetic iodide."}, "notes": ["The couplings are from the energies of collinear orders, with the relaxed crystal held. 20 runs were made, in cells of up to 40 atoms. The k-meshes have 45 to 90 points.", "The magnons are from linear spin-wave theory without anisotropy.", "The Curie–Weiss temperature is much rougher than an ordering temperature, and can have the wrong sign where couplings compete.", "A coupling's neighbours are the number of such pairs that an atom of its first site has, on average.", "With the same couplings, quantum spins S would have mean-field and Curie–Weiss temperatures (S + 1)/S times as large as these classical ones.", "With a U the couplings and magnons may still be too strong. Classical spins order too low, which can hide that in the temperature.", "The values leave out spin–orbit coupling.", "The remaining notes are on the crystal's structure and ground state.", "In our tests on oxides, the gap in r²SCAN with a U missed measured ones by 0.5 eV on average, and was about as often too wide as too narrow.", "r²SCAN+U can choose the wrong magnetic order, or give one to a crystal that really has none."], "structure": {"cell": {"a": 5.43, "b": 7.675, "c": 5.323}, "sites": [["Tl", "4c", 0.0477, 0.25, 0.4853], ["Cr", "4a", 0, 0, 0], ["O", "4c", 0.4525, 0.25, 0.6068], ["O", "8d", 0.2014, 0.5571, 0.699]], "relaxed_in": "r²SCAN+U (U = 1 eV on Cr)", "starting_structure": "a calculated one from the Materials Project"}, "values": {"neel_temperature_K": 59, "mean_field_temperature_K": 78, "curie_weiss_temperature_K": -90, "model_keeps_the_order": true, "magnon_bandwidth_meV": 16, "fastest_magnon_speed_km_per_s": 6.1, "slowest_magnon_speed_km_per_s": 4.1, "mean_spins_with_what_they_induce_μB": {"Cr": 3.0}, "chief_couplings": [{"pair": "Cr–Cr", "distance_Å": 3.8, "neighbours": 4, "spins": "opposed", "J_meV": -3.73}, {"pair": "Cr–Cr", "distance_Å": 3.84, "neighbours": 2, "spins": "parallel", "J_meV": 0.63}, {"pair": "Cr–Cr", "distance_Å": 5.32, "neighbours": 2, "spins": "parallel", "J_meV": -1.2}, {"pair": "Cr–Cr", "distance_Å": 5.4, "neighbours": 4, "spins": "opposed", "J_meV": -1.16}, {"pair": "Cr–Cr", "distance_Å": 5.4, "neighbours": 4, "spins": "opposed", "J_meV": -0.56}, {"pair": "Cr–Cr", "distance_Å": 6.56, "neighbours": 4, "spins": "parallel", "J_meV": -0.27}, {"pair": "Cr–Cr", "distance_Å": 6.65, "neighbours": 4, "spins": "parallel", "J_meV": -0.11}, {"pair": "Cr–Cr", "distance_Å": 7.6, "neighbours": 2, "spins": "parallel", "J_meV": 0.32}, {"pair": "Cr–Cr", "distance_Å": 7.68, "neighbours": 2, "spins": "parallel", "J_meV": 0.24}]}, "measured": ["The measured magnetic order is antiferromagnetic, in a C-type pattern, at 1.5 K, by neutron diffraction, on a polycrystal (Ding et al., arXiv:1702.04523, 2017).", "The measured Néel temperature is 89 K, by magnetic susceptibility and heat capacity (quoted by Ding et al., arXiv:1702.04523, 2017).", "A real order can be non-collinear, or repeat over a longer distance than any of the few arrangements that are calculated."], "ground_state": {"method": "r²SCAN+U", "program": "dft", "energy_above_hull_meV_per_atom": 50, "magnetic_order": "antiferromagnetic"}, "notes_on_the_results": {"notes": ["They are fitted to E = −Σ J e·e over pairs of unit vectors, so a positive J favours parallel spins. There are 10 couplings, out to 7.7 Å, which take in those of longer bonds. Of the couplings, 1 is too small to tell from none, and taken as none. The fit has no separate term for one bond within that reach. The fit misses the energies by 0.15 meV per spin, where those energies span 22 meV per spin. With only 7 of the couplings it misses by 0.44, so the others may be standing in for something else, and the results are rough.", "All of one atom's couplings add up to: Cr +20.3 meV. In such a sum each counts as positive where it favours this order. In the model, parallel spins lie 22 meV per spin above this order, with the structure held.", "In the model this order is stable against every small turn, so no spiral, canting or other order lies lower."]}, "run_times": {"this_property": ["r²SCAN+U single point, 19 runs (spin-polarised): from 12 s (20 atoms, 90 k-points) to 45 s (40 atoms, 54 k-points) on 16 vCPUs (AMD EPYC), summing to 7.9 min.", "r²SCAN+U single point (20 atoms, 90 k-points, spin-polarised): 23 s on 4 vCPUs (AMD EPYC).", "UppASD, classical Heisenberg Monte Carlo temperature scan with the model's ground state and spin waves (4 spins and 56 couplings per cell, supercells of some thousands of spins): 18 s on 16 vCPUs (Intel Xeon).", "Together these used 2.2 vCPU-hours."]}}